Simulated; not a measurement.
{"formula": "SrAl", "space_group": "P6_3/mmc", "property": "optical response and colour of a metal", "method": {"name": "r²SCAN+rVV10", "program": "dft", "known_error": "In our tests on 21 metals, its reflectance near 633 nm missed the measured one by 4 percentage points in the median, but by 19 to 28 in copper, TiN and AuAl₂, and in an earlier test by 38 in VN."}, "notes": ["The spectrum is that of independent particles, without local fields or spin–orbit coupling. The free electrons' damping isn't calculated, but taken as 0.1 eV. The transitions between bands are smeared by 0.1 eV, and their lifetimes, which would smooth peaks and dips, are left out.", "A reflectance is a flat surface's at normal incidence, and the colour is that of its mirror reflection in daylight. They and ε are means over polarisations. The film is free-standing and has that mean ε, and the sunlight is AM1.5G. The sphere is far smaller than the wavelength, and a value for a range is a mean over photon energy.", "Local fields would change ε most for light polarised perpendicular to its layers.", "The lowest plasmon is taken as the first energy at which ε₁ rises through zero with an ε₂ under 2, or under 5 if that zero is sharp. The strongest peak of energy loss can lie far higher. Over 8 eV ε₁ often grazes zero, so the plasmon can be many eV wide, and another zero could have counted. Its energy hasn't been tested against measurement."], "values": {"unscreened_plasma_energy_of_free_electrons_eV": 2.24, "least_unscreened_plasma_energy_over_polarisations_eV": 1.54, "polarisation_of_plasmon_and_onset": "across c", "lowest_plasmon_eV": 9.94, "interband_onset_eV": null, "reflectance_percent": {"450 nm": 46, "550 nm": 52, "633 nm": 58, "650 nm": 58}, "permittivity_at_633_nm": {"ε1": -3.4, "ε2": 15}, "interband_ε2": {"0.5 eV": 48, "0.75 eV": 25, "1 eV": 19, "1.25 eV": 11, "1.5 eV": 16, "2 eV": 15, "3 eV": 4.7, "5 eV": 3.7}, "plasmonic_quality_−ε1/ε2_at_633_nm": 0.23, "colour_CIELAB": {"L*": 77, "a*": 5, "b*": 8, "C*": 9}, "sunlight_absorbed_by_an_opaque_piece_percent": 46, "daylight_through_a_10_nm_film_percent": 38, "width_of_hyperbolic_range_eV": 0.0, "absorption_of_a_small_sphere_in_water_um2_per_um3": {"400 to 700 nm": 31, "700 to 1350 nm": 7.4}, "mean_interband_ε2_from_800_to_2500_nm": 21}, "structure": {"cell": {"a": 4.493, "c": 16.829}, "sites": [["Sr", "4f", "1/3", "2/3", 0.6146], ["Al", "2b", 0, 0, 0.25], ["Al", "2c", "1/3", "2/3", 0.25]], "relaxed_in": "r²SCAN+rVV10", "starting_structure": "a calculated one from the Alexandria database"}, "ground_state": {"method": "r²SCAN+rVV10", "program": "dft", "energy_above_hull_meV_per_atom": 32, "magnetic_order": "none"}, "notes_on_the_results": {"notes": ["The free electrons' plasma energy is 2.24 eV (2.5 across c and 1.5 along c). The plasmon is given for light polarised across c, where the crystal conducts best. That polarisation's ε₁ first rises through zero at 1.09 eV, but with an ε₂ of 7.0 that is too damped to count as a plasmon. The lowest zero that is sharp, or has little loss, is the plasmon at 9.94 eV. By axis, the lowest plasmons are: none under 8 eV (a zero at 1.09 eV is too damped) across c and 2.31 eV (a zero at 0.20 eV is too damped) along c.", "Up to 8 eV, the mean ε₂ of the transitions between bands has local peaks of 25 at 1.6 eV and 6.0 at 3.6 eV. For light polarised across c, the ε₂ of the transitions between bands is already over 1 at 0.3 eV, the lowest energy that is looked at, so no onset is given. A clear window, in which it stays under 1 just above the plasmon, is looked for only where the plasmon lies under 5 eV.", "At 633 nm, depending on the polarisation, it reflects 57% across c and 61% along c, a contrast of 4 points.", "Between 0.5 and 5 eV, a small sphere of it in water absorbs with its most prominent peak at 3.11 eV, where its cross-section for each volume is 58 μm² per μm³ and ε is −2.6 + 4.3i for the polarisation that absorbs most. By 5 eV that cross-section has risen further, to 116. The sphere's plasmon needs ε₁ near −3.5 and a small ε₂.", "From 2.32 eV to 4.10 eV, ε₁ is negative for one polarisation and positive for another, and that is the widest of several such stretches. But to count as hyperbolic it has to be larger in size than ε₂ in both, and no such range is 0.05 eV wide. Within that stretch it comes nearest at 2.75 eV, where ε is −5.5 + 6.5i across c and 3.4 + 4.0i along c.", "The remaining notes are on the crystal's structure and ground state.", "Another structure of this formula, one built by analogy with a form of EuAl, in space group Pmmn, lies 21 meV per atom below the crystal."]}, "run_times": {"this_property": ["r²SCAN+rVV10 single point with independent-particle optics (8 atoms, 300 k-points, 125 bands, k·p interpolation between the k-points): 88 s on 4 vCPUs (Intel Xeon)."]}}